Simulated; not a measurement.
{"formula": "Ge3TeSe2", "space_group": "P3m1", "property": "relaxed structure and formation energy", "method": {"name": "r²SCAN+rVV10", "program": "dft", "known_error": "On compounds with a large volume per atom in our tests, it missed measured formation enthalpies by 0.06 eV per atom and volumes by 1.7% on average. Its competing phases and elements may have used any of our builds. Put on one zero, their energies agreed within 0.13 meV per atom in nine of ten, but about one magnetic run in fifty ended in another state."}, "notes": ["A learned potential took the relaxation's first steps, and DFT finished it. No distortion of lower symmetry was looked for, except any that an order of spins or orbitals brings, so the crystal may be unstable against one.", "The values with spin–orbit coupling rest on a further run, with no atom moved. All the others leave it out.", "The hull is built from a list of measured and predicted phases of these elements, in the same method. Most of those were relaxed by a learned potential and then loosely by DFT, which in a few left the potential's cell as it was.", "A label such as Ge1 counts that element's sites, in the structure's order.", "The formation energy is relative to diamond Ge, trigonal Te and trigonal Se.", "Our list of phases has no other structure of this formula, so none was compared.", "Without spin–orbit coupling, a narrow gap in r²SCAN+rVV10 of a compound of Sb, Te, Hg or Tl can be too wide as well as too narrow.", "With spin–orbit coupling a gap in r²SCAN+rVV10 is usually too narrow, so it needn't be nearer the real one than the gap without."], "caution": "Some of these results are doubtful; see the notes after them.", "structure": {"cell": {"a": 4.007, "c": 10.456}, "sites": [["Ge", "1a", 0, 0, 0], ["Ge", "1b", "1/3", "2/3", 0.323], ["Ge", "1c", "2/3", "1/3", 0.6801], ["Te", "1a", 0, 0, 0.4702], ["Se", "1b", "1/3", "2/3", 0.8038], ["Se", "1c", "2/3", "1/3", 0.1246]], "relaxed_in": "r²SCAN+rVV10", "before_relaxation": {"source": "a calculated one from the Open Quantum Materials Database", "space_group": "P3m1", "cell": {"a": 4.057, "c": 10.492}, "sites": [["Ge", "1a", 0, 0, 0], ["Ge", "1b", "1/3", "2/3", 0.3213], ["Ge", "1c", "2/3", "1/3", 0.6781], ["Te", "1a", 0, 0, 0.4709], ["Se", "1b", "1/3", "2/3", 0.8044], ["Se", "1c", "2/3", "1/3", 0.1274]]}}, "values": {"formation_energy_eV_per_atom": -0.129, "energy_above_hull_meV_per_atom": 55, "cohesive_energy_eV_per_atom": 3.48, "band_gap_eV": 0.53, "gap_is_direct": false, "least_direct_gap_eV": 0.63, "density_g_per_cm3": 5.75, "volume_Å3_per_atom": 24.24, "magnetic_order": "none", "formation_energy_with_spin_orbit_eV_per_atom": -0.125, "band_gap_with_spin_orbit_eV": 0.41, "least_direct_gap_with_spin_orbit_eV": 0.61, "dimensions_of_bonding": 3, "is_polar": true, "nearest_neighbours_Å": {"Ge–Se": 2.65, "Ge–Te": 2.78}, "neighbours": {"Ge1": "6 Se (3 at 2.66 and 3 at 3.09 Å)", "Ge2": "3 Te at 2.78 Å and 3 Se at 3.11 Å [GeTe₃ trigonal pyramid]", "Ge3": "3 Se at 2.65 Å and 3 Te at 3.19 Å", "Te": "6 Ge (3 at 2.78 and 3 at 3.19 Å)", "Se1": "6 Ge (3 at 2.65 and 3 at 3.09 Å)", "Se2": "6 Ge (3 at 2.66 and 3 at 3.11 Å)"}, "lowest_mixture_of_other_formulas": [{"formula": "GeSe", "space_group": "R-3m", "share_of_atoms": 0.667, "formation_energy_eV_per_atom": -0.242, "structure_is_from": "Alexandria"}, {"formula": "GeTe", "space_group": "R-3m", "share_of_atoms": 0.333, "formation_energy_eV_per_atom": -0.069, "structure_is_from": "Alexandria"}], "energy_above_that_mixture_meV_per_atom": 55}, "notes_on_the_results": {"notes": ["With a gap as narrow as this crystal's, r²SCAN+rVV10 can put the wrong valley lowest, as it does in Ge.", "Through its 6 Se, Ge1 shares edges with 12 Ge, and corners with 6 Ge (Ge–Se–Ge 168°). Through their 3 Te and 3 Se, Ge2 and Ge3 each share edges with 12 Ge, and corners with 6 Ge (Ge–Se/Te–Ge 168 to 170°).", "The strongest bonds, judged by their lengths, form layers, but the longer bonds between those add up to enough for the network to count as three-dimensional. They wouldn't if all were about 0.1 Å longer, so calling it three-dimensional says little about how firmly the layers hold.", "The GeSe in the mixture lies 29 meV per atom below a measured form, which is in space group Pnma (COD 1528768).", "The relaxed crystal is itself among the listed phases, one from OQMD.", "No moments survive from a start with parallel spins.", "The band gap is indirect, from a point near k = (0, 0.07, 0.15) to L. The least direct gap lies at L. Here k is in the reciprocal axes of the conventional cell."]}, "run_times": {"relaxation_and_ground_state": ["The learned potential PET-MAD, first guess at the structure, which DFT may not use (6 atoms): 22 s on 4 vCPUs (AMD EPYC).", "r²SCAN+rVV10 single point, 2 runs (6 atoms, 72 k-points): 5 s and 15 s (spin-polarised) on 4 vCPUs.", "r²SCAN+rVV10 relaxation (6 atoms, 144 k-points, 8 steps): 4 s on one H100 GPU.", "r²SCAN+rVV10 relaxation (6 atoms, 243 k-points, 7 steps): 21 s on 4 vCPUs (Intel Xeon 6975P-C).", "r²SCAN+rVV10 single point with band energies, 2 runs (6 atoms, 192 k-points): 13 s (bands at 39 k-points) and 28 s (bands at 124 k-points) on 16 vCPUs (Intel Xeon).", "r²SCAN+rVV10 single point with band energies (6 atoms, 192 k-points, bands at 15 k-points): 13 s on 4 vCPUs (Intel Xeon Platinum 8488C).", "r²SCAN+rVV10+SOC single point with band energies (6 atoms, 72 k-points, bands at 9 k-points): 8 s on 16 vCPUs (AMD EPYC).", "r²SCAN+rVV10+SOC single point with band energies (6 atoms, 72 k-points, with a search for the band edges over many further k-points): 3 s on one H100 GPU.", "Together these used 18 vCPU-minutes and 7 s of an H100."]}}